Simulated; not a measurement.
{"formula": "KNO2", "space_group": "Cm", "property": "Seebeck coefficient against doping and temperature", "of": {"carriers": "holes"}, "method": {"name": "Boltzmann equation at a constant relaxation time, on r²SCAN's bands with spin–orbit coupling", "program": "The DFT code and BoltzTraP2 26.3.1", "known_error": "In our only tests with gaps over 1 eV in r²SCAN, on three oxides and TiCoSb, whose gaps reach 2.2 eV, it fell short of all 14 measured coefficients, typically by a third."}, "notes": ["BoltzTraP2 interpolated the bands from 234 k-points that symmetry leaves distinct, and misses further points near the edges by about 1 meV.", "Each mass is that of one parabolic band with as many holes and the same conductivity or Seebeck coefficient.", "The values without an axis are for grains of all orientations side by side. In so low a symmetry the axes are the conductivity's principal ones, which are found anew at each doping and temperature.", "While one sign of carrier conducts, the coefficient depends on how the relaxation time changes with energy, and not on its length. The second set of values has scattering in proportion to the density of states, which in doped crystals missed measurements by more, nearly always falling short, and sometimes had the wrong sign.", "Doping only moves the Fermi level in the static crystal's bands, which is crude at 10²¹ per cm³. Phonon drag and polarons are left out, and whether the crystal can be so doped or so heated isn't calculated.", "The remaining notes are on the crystal's structure and ground state.", "The gap in r²SCAN is typically 20 to 30% too narrow, by our tests."], "caution": "Some of these results are doubtful; see the notes after them.", "values": {"net_doping_per_cm3": [1e+18, 1e+19, 1e+20, 1e+21], "seebeck_coefficient_microvolt_per_K": {"300 K": [726, 528, 331, 148], "600 K": [810, 612, 414, 221], "900 K": [847, 649, 450, 253]}, "seebeck_coefficient_with_scattering_by_density_of_states_microvolt_per_K": {"300 K": [674, 476, 280, 99], "600 K": [759, 560, 362, 170], "900 K": [813, 615, 417, 223]}, "seebeck_coefficient_by_axis_microvolt_per_K": {"best conducting": {"300 K": [724, 525, 329, 146], "600 K": [807, 609, 411, 218], "900 K": [844, 645, 447, 250]}, "second": {"300 K": [726, 527, 330, 147], "600 K": [808, 610, 412, 218], "900 K": [846, 647, 449, 252]}, "third": {"300 K": [756, 557, 360, 172], "600 K": [838, 640, 442, 247], "900 K": [872, 674, 475, 277]}}, "conductivity_over_relaxation_time_1e18_per_ohm_m_s": {"300 K": [0.0067, 0.067, 0.67, 6.2], "600 K": [0.005, 0.05, 0.49, 4.6], "900 K": [0.0037, 0.037, 0.37, 3.5]}, "conductivity_over_relaxation_time_by_axis_1e18_per_ohm_m_s": {"best conducting": {"300 K": [0.015, 0.15, 1.5, 14], "600 K": [0.011, 0.11, 1.1, 10], "900 K": [0.0082, 0.082, 0.81, 7.7]}, "second": {"300 K": [0.0033, 0.033, 0.33, 3.0], "600 K": [0.0024, 0.024, 0.24, 2.2], "900 K": [0.0018, 0.018, 0.18, 1.7]}, "third": {"300 K": [0.0015, 0.015, 0.15, 1.6], "600 K": [0.0014, 0.014, 0.14, 1.4], "900 K": [0.0012, 0.012, 0.12, 1.2]}}, "fermi_level_below_the_valence_band_top_eV": {"300 K": [-0.16, -0.1, -0.04, 0.04], "600 K": [-0.38, -0.26, -0.14, -0.01], "900 K": [-0.62, -0.44, -0.26, -0.07]}, "conductivity_mass_in_electron_masses": {"300 K": [4.2, 4.2, 4.2, 4.6], "600 K": [5.7, 5.7, 5.7, 6.1], "900 K": [7.6, 7.6, 7.6, 8.0]}, "seebeck_mass_in_electron_masses": {"300 K": [6.1, 6.1, 6.1, 6.0], "600 K": [5.8, 5.8, 5.8, 5.7], "900 K": [5.2, 5.2, 5.1, 5.0]}, "highest_power_factor_over_relaxation_time_1e10_W_per_m_K2_s": {"300 K": 14, "600 K": 22, "900 K": 22}, "doping_at_that_power_factor_per_cm3": {"300 K": 9e+20, "600 K": 1e+21, "900 K": 1e+21}, "seebeck_coefficient_at_that_power_factor_microvolt_per_K": {"300 K": 154, "600 K": 221, "900 K": 253}, "gap_of_these_bands_eV": 2.99}, "structure": {"cell": {"a": 6.912, "b": 5.713, "c": 4.098, "beta": 116.6}, "sites": [["K", "2a", 0, 0, 0], ["N", "2a", 0.479, 0, 0.4173], ["O", "4b", 0.0757, 0.3143, 0.566]], "relaxed_in": "r²SCAN", "starting_structure": "a calculated one from the Materials Project"}, "ground_state": {"method": "r²SCAN", "program": "dft", "energy_above_hull_meV_per_atom": 16, "magnetic_order": "none"}, "notes_on_the_results": {"notes": ["The bands have a gap of 2.99 eV, against a gap of 2.99 eV without spin–orbit coupling.", "Within 0.3 eV of their top, the valence bands have maxima at the zone-boundary point k = (0, 0, 0.5) (one valley). Here k is in the reciprocal axes of the conventional cell. Valleys with a barrier of under 15 meV between them count as one.", "The highest power factor is sought among the dopings of 10¹⁷ to 10²¹ per cm³ that give the coefficient the carriers' own sign, and leave the Fermi level within 0.5 eV of the gap. At 600 and 900 K it is still rising at one of those limits."]}, "run_times": {"this_property": ["r²SCAN+SOC single point with band energies, 2 runs (4 atoms, 120 k-points): 9 s (bands at 122 k-points) and 10 s (bands at 152 k-points) on 16 vCPUs (AMD EPYC).", "BoltzTraP2, band interpolation and Boltzmann transport (4 atoms, 6 bands, 234 irreducible k-points): 7 s on 4 vCPUs (Intel Xeon).", "BoltzTraP2, band interpolation and search for valleys (4 atoms, 6 bands, 234 irreducible k-points): 3 s on 4 vCPUs (Intel Xeon).", "Together these used 5.7 vCPU-minutes."]}}